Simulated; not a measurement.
{"formula": "RbTl2InCl4", "space_group": "P2/m", "property": "effective masses", "method": {"name": "r²SCAN+rVV10 without spin–orbit coupling or phonons, as the bare bands' conductivity masses, averaged over each edge's carriers at 300 K", "program": "The DFT code and BoltzTraP2 26.3.1", "known_error": "In our tests against HSE06 with spin–orbit coupling, r²SCAN's mean masses were 8% off for the electrons of 12 semiconductors and 13% off for the holes of nine, which were mostly too light."}, "notes": ["A carrier's mass is the harmonic mean over directions.", "The distance to the next band is the least at one k-point, among the states within 0.1 eV of the edge.", "Spin–orbit coupling on its heavy atoms can change the masses markedly.", "Coordinates of k are in the reciprocal axes of the conventional cell.", "The remaining notes are on the crystal's structure and ground state.", "Without spin–orbit coupling, the gap in r²SCAN+rVV10 of a halide of Tl or Pb is typically about 10% too narrow.", "With spin–orbit coupling a gap in r²SCAN+rVV10 is usually too narrow, so it needn't be nearer the real one than the gap without."], "structure": {"cell": {"a": 7.829, "b": 4.527, "c": 7.831, "beta": 109.47}, "sites": [["Rb", "1a", 0, 0, 0], ["Tl", "1e", 0.5, 0.5, 0], ["Tl", "1g", 0.5, 0, 0.5], ["In", "1f", 0, 0.5, 0.5], ["Cl", "2m", 0.2495, 0, 0.7478], ["Cl", "2n", 0.2515, 0.5, 0.2532]], "relaxed_in": "r²SCAN+rVV10", "starting_structure": "a calculated one from the Alexandria database"}, "values": {"electron_mass_mₑ": 0.41, "electron_masses_by_direction_mₑ": {"along [101]": 0.3, "along b": 0.32, "along [10−1]": 1.1}, "electron_density_of_states_mass_mₑ": 0.69, "effective_density_of_conduction_states_at_300_K_per_cm3": 1.4e+19, "conduction_bottom_at": "Γ", "distance_to_the_next_conduction_band_eV": 0.32, "hole_mass_mₑ": 0.45, "hole_masses_by_direction_mₑ": {"along b": 0.43, "along [10−1]": 0.45, "along [101]": 0.48}, "hole_density_of_states_mass_mₑ": 0.53, "effective_density_of_valence_states_at_300_K_per_cm3": 9.6e+18, "valence_top_at": "zone-boundary point k = (0.5, 0.5, −0.5)", "distance_to_the_next_valence_band_eV": 1.38}, "ground_state": {"method": "r²SCAN+rVV10", "program": "dft", "energy_above_hull_meV_per_atom": 71, "magnetic_order": "none"}, "notes_on_the_results": {"notes": ["The conduction band comes within 0.02 eV of its bottom at the zone-boundary point k = (0.5, 0.5, −0.5) too."]}, "run_times": {"this_property": ["r²SCAN+rVV10 single point with band energies, 6 runs (8 atoms, 32 k-points): from 3 s (bands at 72 k-points) to 21 s (bands at 320 k-points) on 16 vCPUs, summing to 65 s.", "BoltzTraP2, band interpolation and Boltzmann transport (8 atoms, 3 bands, 634 irreducible k-points): 26 s on 4 vCPUs (Intel Xeon).", "Together these used 19 vCPU-minutes."]}}